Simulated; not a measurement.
{"formula": "MoMnGa", "space_group": "I4mm", "property": "electric field gradients and quadrupole couplings", "method": {"name": "r²SCAN", "program": "dft", "known_error": "In our tests on 74 crystals, none a known magnet or with a U, 83 quadrupole couplings lay typically 10% from the measured ones, but small ones can be far off, and in four salts with nearly degenerate d orbitals Fe's Mössbauer splittings were mostly 1.6 to 3 times too large."}, "notes": ["The gradients are for atoms at rest. Vzz is the tensor's principal value of largest size. A coupling is the size of eQVzz/h, for the isotope's tabulated quadrupole moment Q (Stone, IAEA, INDC(NDS)-0833, 2021).", "The remaining notes are on the crystal's structure and ground state.", "r²SCAN can give a metal moments that are too large, or that the real one lacks, and can choose the wrong order.", "r²SCAN's large moments on Mn made several metals' volumes over 5% too large in our tests."], "caution": "Some of these results are doubtful; see the notes after them.", "structure": {"cell": {"a": 3.183, "c": 8.502}, "sites": [["Mo", "2a", 0, 0, 0], ["Mn", "2a", 0, 0, 0.3377], ["Ga", "2a", 0, 0, 0.6745]], "relaxed_in": "r²SCAN", "starting_structure": "a calculated one from the Alexandria database"}, "values": {"sites": {"Mo": {"Vzz_1e21_V_per_m2": -2.91, "asymmetry": 0.0, "isotope": "95Mo", "quadrupole_coupling_size_MHz": 1.55, "highest_NQR_line_MHz": 0.465}, "Mn": {"Vzz_1e21_V_per_m2": -0.84, "asymmetry": 0.0, "isotope": "55Mn", "quadrupole_coupling_size_MHz": 6.69, "highest_NQR_line_MHz": 2.01}, "Ga": {"Vzz_1e21_V_per_m2": -4.51, "asymmetry": 0.0, "Vzz_axis": "along c (along its bonds to Mn and Mo)", "isotope": "69Ga", "quadrupole_coupling_size_MHz": 18.7, "highest_NQR_line_MHz": 9.33}}}, "ground_state": {"method": "r²SCAN", "program": "dft", "energy_above_hull_meV_per_atom": 144, "magnetic_order": "antiferromagnetic"}, "notes_on_the_results": {"notes": ["By Löwdin's projections, Ga's p orbital along the axis of Vzz holds 0.93 electrons, and the two across it 0.80 each on average. These counts move charge from anions to cations, so they compare only between sites with like neighbours, and to about 0.03 electron. In our tests an imbalance of under 0.2 electron followed the gradient poorly.", "At Mo and Mn, a coarser mesh of k-points may change the gradient by up to a quarter, or by 0.04 × 10²¹ V/m² where it is small.", "The gradients are those of the magnetic state, whose order, uneven filling of the orbitals or slight distortion can give a site a gradient or an asymmetry that the structure's symmetry forbids. Where it makes a site's atoms differ, the largest is given. Vzz runs from −2.91 to −0.38 at Mo and from −0.84 to −0.41 at Mn. An NQR line leaves out the hyperfine field of that order, which would split it.", "The remaining notes are on the crystal's structure and ground state.", "In its magnetic order, a distortion shifts atoms by up to 0.02 Å, which is averaged out in the structure that is given."]}, "run_times": {"this_property": ["r²SCAN single point with electric field gradients, 2 runs (12 atoms, spin-polarised): 39 s (484 k-points) and 81 s (1,176 k-points) on 16 vCPUs (AMD EPYC).", "r²SCAN single point (12 atoms, 1,350 k-points, spin-polarised): 97 s on 16 vCPUs (AMD EPYC).", "Together these used 58 vCPU-minutes."]}}